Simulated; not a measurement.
{"formula": "K3Sb2", "space_group": "C2/c", "property": "optical response and colour of a metal", "method": {"name": "r²SCAN+rVV10", "program": "dft", "known_error": "In our tests on 21 metals, its reflectance near 633 nm missed the measured one by 4 percentage points in the median, but by 19 to 28 in copper, TiN and AuAl₂, and in an earlier test by 38 in VN."}, "notes": ["The spectrum is that of independent particles, without local fields or spin–orbit coupling. The free electrons' damping isn't calculated, but taken as 0.1 eV. The transitions between bands are smeared by 0.1 eV, and their lifetimes, which would smooth peaks and dips, are left out.", "A reflectance is a flat surface's at normal incidence, and the colour is that of its mirror reflection in daylight. They and ε are means over polarisations. The film is free-standing and has that mean ε, and the sunlight is AM1.5G. The sphere is far smaller than the wavelength, and a value for a range is a mean over photon energy.", "The lowest plasmon is taken as the first energy at which ε₁ rises through zero with an ε₂ under 2, or under 5 if that zero is sharp. The strongest peak of energy loss can lie far higher."], "values": {"unscreened_plasma_energy_of_free_electrons_eV": 1.5, "least_unscreened_plasma_energy_over_polarisations_eV": 1.33, "polarisation_of_plasmon_and_onset": "in the direction in which the crystal conducts best", "lowest_plasmon_eV": 0.96, "interband_onset_eV": null, "width_of_clear_window_above_plasmon_eV": 0.51, "reflectance_percent": {"450 nm": 24, "550 nm": 17, "633 nm": 15, "650 nm": 15}, "permittivity_at_633_nm": {"ε1": 4.7, "ε2": 1.6}, "interband_ε2": {"0.5 eV": 8.0, "0.75 eV": 0.96, "1 eV": 0.12, "1.25 eV": 0.25, "1.5 eV": 1.6, "2 eV": 1.5, "3 eV": 6.4, "5 eV": 4.9}, "colour_CIELAB": {"L*": 49, "a*": 1, "b*": -12, "C*": 12}, "sunlight_absorbed_by_an_opaque_piece_percent": 76, "daylight_through_a_10_nm_film_percent": 81, "width_of_hyperbolic_range_eV": 0.24, "absorption_of_a_small_sphere_in_water_um2_per_um3": {"400 to 700 nm": 4.3, "700 to 1350 nm": 2.7}, "mean_interband_ε2_from_800_to_2500_nm": 1.2}, "structure": {"cell": {"a": 9.179, "b": 9.42, "c": 9.202, "beta": 105.82}, "sites": [["K", "4e", 0, 0.1599, 0.25], ["K", "8f", 0.2097, 0.4518, 0.9857], ["Sb", "8f", 0.0981, 0.2177, 0.6576]], "relaxed_in": "r²SCAN+rVV10", "starting_structure": "a calculated one, made by putting other elements into a structure from the Materials Project or the Crystallography Open Database and relaxing it with the learned potential PET-OMat"}, "ground_state": {"method": "r²SCAN+rVV10", "program": "dft", "energy_above_hull_meV_per_atom": 26, "magnetic_order": "none"}, "notes_on_the_results": {"notes": ["The free electrons' plasma energy is 1.50 eV (1.7 at 27° from a, 1.4 along b and 1.3 at 11° from c). The plasmon is given for light polarised in the direction in which the crystal conducts best. With the transitions between bands, the lowest plasmon lies at 0.96 eV, where that polarisation's ε₁ rises through zero and ε₂, with the free electrons' part, is 0.45.", "Up to 8 eV, the mean ε₂ of the transitions between bands has local peaks of 2.4 at 1.7 eV, 8.8 at 3.2 eV, 7.8 at 4.0 eV and 3.2 at 7.5 eV. For light polarised in the direction in which the crystal conducts best, the ε₂ of the transitions between bands is already over 1 at 0.3 eV, the lowest energy that is looked at, so no onset is given. But it falls under 1 higher up. Counting only energies below 5 eV, it stays there longest from 0.71 eV, and that stretch ends at 1.47 eV. It stays under 1 from the plasmon up to 1.47 eV, which is a clear window of 0.51 eV.", "At 633 nm, by axis, ε is 3.6 + 0.51i at 52° from a, 4.2 + 0.55i along b and 6.3 + 3.7i at 37° from c. Depending on the polarisation, the reflectance runs from 10 to 23%, a contrast of 13 points.", "Between 0.5 and 5 eV, a small sphere of it in water absorbs with its most prominent peak at 0.85 eV, where its cross-section for each volume is 64 μm² per μm³ and ε is −3.5 + 0.67i for the polarisation that absorbs most. By 5 eV that cross-section has risen further, to 79. The sphere's plasmon needs ε₁ near −3.5 and a small ε₂.", "From 0.81 eV to 1.05 eV the crystal is hyperbolic: ε₁ is negative for one polarisation and positive for another, and in both larger in size than ε₂. The loss matters least at 0.90 eV, where ε is −2.5 + 0.54i at 46° from c and 2.9 + 0.60i at 30° from a. Its lower end is set by the positive ε₁, and just beyond it ε is 0.96 + 1.1i at 29° from a. Its upper end is set by the negative ε₁, and just beyond it ε is −0.22 + 0.32i at 47° from c."]}, "run_times": {"this_property": ["r²SCAN+rVV10 single point with independent-particle optics (10 atoms, 175 k-points, 159 bands, k·p interpolation between the k-points): 80 s on 16 vCPUs (Intel Xeon)."]}}